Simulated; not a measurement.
{"formula": "Bi3FeO7", "space_group": "P2_1", "property": "infrared spectrum", "method": {"name": "r²SCAN+U (U = 2.5 eV on Fe), from the harmonic vibrations at Γ and the Born charges, with those charges from Berry phases, and with the electronic permittivity in PBEsol+U (U = 3.5 eV on Fe)", "program": "dft", "known_error": "In our tests of r²SCAN on 200 measured infrared and Raman lines of 41 crystals, half of the frequencies were within 1.6% and nine in ten within 7%, soft ones worst, but no intensity was compared with a measurement; none of those tests was on a magnet."}, "notes": ["By symmetry, the optical modes are 32A + 31B, seen in both Raman and infrared spectra.", "Only a few kinds of bond are examined in naming a mode's motion, so it may also stretch others.", "The lines are at their harmonic, transverse frequencies. Stability away from Γ wasn't calculated. Intensities are areas, averaged over directions and for a mole of the formula as it's written. A relative one has the largest as 100. Brackets give the direction of the field that is absorbed. Only the main shares of the kinetic energy are given.", "r²SCAN can greatly overstate the polar distortion of a salt of Pb or Bi, and the frequencies and the static permittivity may then be well off.", "The values leave out spin–orbit coupling.", "The remaining notes are on the crystal's structure and ground state.", "In our tests on oxides, the gap in r²SCAN with a U missed measured ones by 0.5 eV on average, and was about as often too wide as too narrow.", "r²SCAN+U can choose the wrong magnetic order, or give one to a crystal that really has none."], "caution": "Some of these results are doubtful; see the notes after them.", "values": {"infrared_active_lines": 63, "strongest_line_cm-1": 215, "its_intensity_km_per_mol": 1160, "total_intensity_km_per_mol": 11620, "highest_polar_longitudinal_frequency_cm-1": 640, "lines": [{"frequency_cm-1": 51, "symmetry": "A (∥ b)", "relative_intensity": 0, "raman_active": true, "kinetic_energy": "Bi 93%"}, {"frequency_cm-1": 58, "symmetry": "A (∥ b)", "relative_intensity": 0, "raman_active": true, "kinetic_energy": "Bi 80%, O 19%"}, {"frequency_cm-1": 68, "symmetry": "A (∥ b)", "relative_intensity": 2, "raman_active": true, "kinetic_energy": "Bi 88%"}, {"frequency_cm-1": 69, "symmetry": "B (⊥ b)", "relative_intensity": 0, "raman_active": true, "kinetic_energy": "Bi 96%"}, {"frequency_cm-1": 72, "symmetry": "A (∥ b)", "relative_intensity": 0, "raman_active": true, "kinetic_energy": "Bi 92%"}, {"frequency_cm-1": 82, "symmetry": "B (⊥ b)", "relative_intensity": 4, "raman_active": true, "kinetic_energy": "Bi 81%"}, {"frequency_cm-1": 85, "symmetry": "A (∥ b)", "relative_intensity": 3, "raman_active": true, "kinetic_energy": "Bi 81%, O 17%"}, {"frequency_cm-1": 103, "symmetry": "B (⊥ b)", "relative_intensity": 4, "raman_active": true, "kinetic_energy": "Bi 84%"}, {"frequency_cm-1": 103, "symmetry": "A (∥ b)", "relative_intensity": 4, "raman_active": true, "kinetic_energy": "Bi 76%, O 22%"}, {"frequency_cm-1": 113, "symmetry": "A (∥ b)", "relative_intensity": 0, "raman_active": true, "kinetic_energy": "Bi 72%, O 23%"}, {"frequency_cm-1": 116, "symmetry": "B (⊥ b)", "relative_intensity": 5, "raman_active": true, "kinetic_energy": "Bi 88%"}, {"frequency_cm-1": 117, "symmetry": "A (∥ b)", "relative_intensity": 21, "raman_active": true, "kinetic_energy": "O 41%, Fe 32%, Bi 27%"}, {"frequency_cm-1": 129, "symmetry": "B (⊥ b)", "relative_intensity": 9, "raman_active": true, "kinetic_energy": "Bi 80%, O 18%"}, {"frequency_cm-1": 135, "symmetry": "B (⊥ b)", "relative_intensity": 0, "raman_active": true, "kinetic_energy": "Bi 83%, O 15%"}, {"frequency_cm-1": 142, "symmetry": "A (∥ b)", "relative_intensity": 0, "raman_active": true, "kinetic_energy": "O 54%, Bi 35%"}, {"frequency_cm-1": 153, "symmetry": "A (∥ b)", "relative_intensity": 5, "raman_active": true, "kinetic_energy": "Bi 72%, O 26%"}, {"frequency_cm-1": 156, "symmetry": "B (⊥ b)", "relative_intensity": 8, "raman_active": true, "kinetic_energy": "Bi 55%, O 38%"}, {"frequency_cm-1": 169, "symmetry": "B (⊥ b)", "relative_intensity": 29, "raman_active": true, "kinetic_energy": "O 56%, Bi 27%, Fe 17%"}, {"frequency_cm-1": 170, "symmetry": "A (∥ b)", "relative_intensity": 1, "raman_active": true, "kinetic_energy": "O 45%, Bi 40%"}, {"frequency_cm-1": 180, "symmetry": "A (∥ b)", "relative_intensity": 0, "raman_active": true, "kinetic_energy": "O 77%"}, {"frequency_cm-1": 192, "symmetry": "B (⊥ b)", "relative_intensity": 5, "raman_active": true, "kinetic_energy": "O 79%, Fe 16%"}, {"frequency_cm-1": 194, "symmetry": "B (⊥ b)", "relative_intensity": 18, "raman_active": true, "kinetic_energy": "Fe 54%, O 39%"}, {"frequency_cm-1": 202, "symmetry": "A (∥ b)", "relative_intensity": 8, "raman_active": true, "kinetic_energy": "Fe 48%, O 44%"}, {"frequency_cm-1": 215, "symmetry": "A (∥ b)", "relative_intensity": 100, "raman_active": true, "kinetic_energy": "O 79%, Fe 16%"}, {"frequency_cm-1": 225, "symmetry": "B (⊥ b)", "relative_intensity": 61, "raman_active": true, "kinetic_energy": "O 67%, Bi 20%"}, {"frequency_cm-1": 226, "symmetry": "A (∥ b)", "relative_intensity": 13, "raman_active": true, "kinetic_energy": "Fe 63%, O 37%"}, {"frequency_cm-1": 226, "symmetry": "B (⊥ b)", "relative_intensity": 7, "raman_active": true, "kinetic_energy": "O 60%, Fe 28%"}, {"frequency_cm-1": 239, "symmetry": "A (∥ b)", "relative_intensity": 8, "raman_active": true, "kinetic_energy": "O 73%, Fe 22%"}, {"frequency_cm-1": 243, "symmetry": "B (⊥ b)", "relative_intensity": 23, "raman_active": true, "kinetic_energy": "O 64%, Bi 22%"}, {"frequency_cm-1": 253, "symmetry": "B (⊥ b)", "relative_intensity": 7, "raman_active": true, "kinetic_energy": "O 81%"}, {"frequency_cm-1": 255, "symmetry": "A (∥ b)", "relative_intensity": 46, "raman_active": true, "kinetic_energy": "O 75%, Fe 17%"}, {"frequency_cm-1": 272, "symmetry": "A (∥ b)", "relative_intensity": 0, "raman_active": true, "kinetic_energy": "O 76%, Fe 22%"}, {"frequency_cm-1": 277, "symmetry": "B (⊥ b)", "relative_intensity": 38, "raman_active": true, "kinetic_energy": "O 79%"}, {"frequency_cm-1": 279, "symmetry": "B (⊥ b)", "relative_intensity": 36, "raman_active": true, "kinetic_energy": "O 47%, Fe 41%"}, {"frequency_cm-1": 304, "symmetry": "B (⊥ b)", "relative_intensity": 32, "raman_active": true, "kinetic_energy": "O 66%, Fe 29%"}, {"frequency_cm-1": 313, "symmetry": "A (∥ b)", "relative_intensity": 31, "raman_active": true, "kinetic_energy": "O 97%"}, {"frequency_cm-1": 328, "symmetry": "B (⊥ b)", "relative_intensity": 70, "raman_active": true, "kinetic_energy": "O 85%"}, {"frequency_cm-1": 330, "symmetry": "A (∥ b)", "relative_intensity": 2, "raman_active": true, "kinetic_energy": "O 97%"}, {"frequency_cm-1": 346, "symmetry": "B (⊥ b)", "relative_intensity": 42, "raman_active": true, "kinetic_energy": "O 92%"}, {"frequency_cm-1": 361, "symmetry": "B (⊥ b)", "relative_intensity": 34, "raman_active": true, "kinetic_energy": "O 93%"}, {"frequency_cm-1": 364, "symmetry": "A (∥ b)", "relative_intensity": 7, "raman_active": true, "kinetic_energy": "O 97%"}, {"frequency_cm-1": 381, "symmetry": "A (∥ b)", "relative_intensity": 0, "raman_active": true, "kinetic_energy": "O 98%"}, {"frequency_cm-1": 387, "symmetry": "B (⊥ b)", "relative_intensity": 13, "raman_active": true, "kinetic_energy": "O 91%"}, {"frequency_cm-1": 388, "symmetry": "A (∥ b)", "relative_intensity": 43, "raman_active": true, "kinetic_energy": "O 92%", "motion": "stretches Fe–O"}, {"frequency_cm-1": 395, "symmetry": "A (∥ b)", "relative_intensity": 15, "raman_active": true, "kinetic_energy": "O 97%"}, {"frequency_cm-1": 405, "symmetry": "B (⊥ b)", "relative_intensity": 4, "raman_active": true, "kinetic_energy": "O 93%"}, {"frequency_cm-1": 413, "symmetry": "B (⊥ b)", "relative_intensity": 44, "raman_active": true, "kinetic_energy": "O 95%"}, {"frequency_cm-1": 428, "symmetry": "B (⊥ b)", "relative_intensity": 2, "raman_active": true, "kinetic_energy": "O 98%"}, {"frequency_cm-1": 435, "symmetry": "A (∥ b)", "relative_intensity": 13, "raman_active": true, "kinetic_energy": "O 98%"}, {"frequency_cm-1": 457, "symmetry": "B (⊥ b)", "relative_intensity": 30, "raman_active": true, "kinetic_energy": "O 96%"}, {"frequency_cm-1": 466, "symmetry": "A (∥ b)", "relative_intensity": 0, "raman_active": true, "kinetic_energy": "O 97%"}, {"frequency_cm-1": 474, "symmetry": "A (∥ b)", "relative_intensity": 0, "raman_active": true, "kinetic_energy": "O 96%"}, {"frequency_cm-1": 485, "symmetry": "B (⊥ b)", "relative_intensity": 26, "raman_active": true, "kinetic_energy": "O 98%"}, {"frequency_cm-1": 488, "symmetry": "B (⊥ b)", "relative_intensity": 68, "raman_active": true, "kinetic_energy": "O 97%"}, {"frequency_cm-1": 517, "symmetry": "A (∥ b)", "relative_intensity": 2, "raman_active": true, "kinetic_energy": "O 97%"}, {"frequency_cm-1": 520, "symmetry": "B (⊥ b)", "relative_intensity": 6, "raman_active": true, "kinetic_energy": "O 99%"}, {"frequency_cm-1": 529, "symmetry": "A (∥ b)", "relative_intensity": 0, "raman_active": true, "kinetic_energy": "O 99%", "motion": "stretches Fe–O"}, {"frequency_cm-1": 532, "symmetry": "A (∥ b)", "relative_intensity": 1, "raman_active": true, "kinetic_energy": "O 97%"}, {"frequency_cm-1": 542, "symmetry": "B (⊥ b)", "relative_intensity": 19, "raman_active": true, "kinetic_energy": "O 96%"}, {"frequency_cm-1": 582, "symmetry": "B (⊥ b)", "relative_intensity": 15, "raman_active": true, "kinetic_energy": "O 98%", "motion": "stretches Fe–O"}, {"frequency_cm-1": 589, "symmetry": "A (∥ b)", "relative_intensity": 2, "raman_active": true, "kinetic_energy": "O 98%"}, {"frequency_cm-1": 617, "symmetry": "A (∥ b)", "relative_intensity": 3, "raman_active": true, "kinetic_energy": "O 98%", "motion": "stretches Fe–O"}, {"frequency_cm-1": 635, "symmetry": "B (⊥ b)", "relative_intensity": 5, "raman_active": true, "kinetic_energy": "O 98%", "motion": "stretches Fe–O"}]}, "structure": {"cell": {"a": 6.353, "b": 7.566, "c": 6.683, "beta": 107.32}, "sites": [["Bi", "2a", 0.0103, 0, 0.4937], ["Bi", "2a", 0.4432, 0.7396, 0.4327], ["Bi", "2a", 0.4515, 0.4828, 0.9815], ["Fe", "2a", 0.0138, 0.251, 0.0164], ["O", "2a", 0.0528, 0.2887, 0.308], ["O", "2a", 0.0827, 0.6959, 0.3109], ["O", "2a", 0.109, 0.5005, 0.9503], ["O", "2a", 0.3123, 0.8199, 0.0909], ["O", "2a", 0.3424, 0.2084, 0.0365], ["O", "2a", 0.3481, 0.4963, 0.6493], ["O", "2a", 0.4249, 0.01, 0.6942]], "relaxed_in": "r²SCAN+U (U = 2.5 eV on Fe)", "starting_structure": "a calculated one from the Alexandria database"}, "ground_state": {"method": "r²SCAN+U", "program": "dft", "energy_above_hull_meV_per_atom": 63, "magnetic_order": "antiferromagnetic"}, "notes_on_the_results": {"notes": ["HSE06 gave no electronic permittivity. The response to a field didn't converge with the k-points of our usual mesh, and no finer one was run. So PBEsol stood in for HSE06, with a U of 3.5 eV on Fe. In our tests PBEsol+U's value was 8 to 34% above HSE06's in seven magnets, and 81% in one with a narrow gap, so it doesn't compare well with another crystal's in HSE06.", "The Born charges, as means over directions and each element's atoms, are 4.72 for Bi, 4.28 for Fe and −2.63 for O. A line's dipole needn't follow from the mean Born charges, since their principal values run from 3.75 to 5.87 for Bi, from 3.03 to 5.05 for Fe and from −4.32 to −1.47 for O.", "The remaining notes are on the crystal's structure and ground state.", "The crystal's relaxation began in space group C222_1 with 22 atoms in the primitive cell, and didn't keep that symmetry.", "The pattern of the opposed spins is in doubt, since the order that was lowest in rougher runs seems to lack a change of structure by which the ground state gained."]}, "run_times": {"this_property": ["r²SCAN+U finite-difference Γ-point phonons with their ground state (22 atoms, 72 k-points, spin-polarised): 78 min on 16 vCPUs (AMD EPYC).", "r²SCAN+U single point with Berry-phase polarisation, 67 runs (22 atoms, 180 k-points, spin-polarised): 3.7 to 8.7 min each on 16 vCPUs, summing to 5.6 h.", "HSE06 single point (22 atoms, 36 k-points, spin-polarised): 1.8 min on 16 vCPUs (AMD EPYC).", "HSE06 DFPT permittivity and Born charges with their ground state (22 atoms, 36 k-points, spin-polarised): 53 min on 32 vCPUs (AMD EPYC).", "PBEsol+U single point, 3 runs (spin-polarised): from 27 s (44 atoms, 16 k-points) to 2.1 min (44 atoms, 75 k-points) on 16 vCPUs (AMD EPYC), summing to 3.4 min.", "PBEsol+U single point with band energies, 2 runs (22 atoms, 128 k-points, spin-polarised): 85 s (bands at 25 k-points) and 2.0 min (bands at 245 k-points) on 16 vCPUs.", "PBEsol+U DFPT permittivity and Born charges with their ground state (22 atoms, 128 k-points, 512-point k-mesh for the field's response in a reduced basis, spin-polarised): 7.2 min on 32 vCPUs (AMD EPYC).", "Together these used 146 vCPU-hours."]}}